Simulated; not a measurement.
{"formula": "CaPdF6", "space_group": "R-3m", "property": "phonon spectrum", "method": {"name": "harmonic phonons by finite displacements in r²SCAN", "program": "Our DFT code for the forces and phonopy 4.13 for the interpolation, with our own scripts for the force constants and sums", "known_error": "In our tests of r²SCAN, 11 of 136 crystals with a measured structure had an imaginary mode, and in 7 crystals whose lowest mode was at 20i to 73i cm⁻¹, VASP's lay within 9 cm⁻¹ of it."}, "notes": ["The force constants are from frozen waves at 8 distinct wavevectors, on a superlattice that is at least 13 Å across.", "The LO–TO splitting is from Born charges and ε∞ found by perturbation theory in our DFT code with r²SCAN.", "The optical frequencies at Γ are without the shift of the longitudinal modes.", "The zone's boundary is listed only where a wave doubles the cell.", "The dispersion's lines are in the reciprocal axes of the conventional cell, and run from Γ up to the wave that doubles the primitive cell. A point with * is interpolated, which is least sure for the lowest branches, and can make a real mode imaginary. At ζ = 0 the longitudinal modes have their shift for that direction.", "A negative frequency is an imaginary one.", "Wavevectors q are in the reciprocal axes of the conventional cell. After ≡ comes the shortest equivalent one.", "The remaining notes are on the crystal's structure and ground state.", "In our tests on compounds of Rh, Ir, Pd, Pt or Au with oxygen or a halogen, the gap in r²SCAN was typically 30 to 50% narrower than HSE06's, which may itself be too wide."], "caution": "Some of these results are doubtful; see the notes after them.", "structure": {"cell": {"a": 7.059, "c": 6.781}, "sites": [["Ca", "3a", 0, 0, 0], ["Pd", "3b", 0, 0, 0.5], ["F", "18h", 0.1202, 0.8798, 0.6795]], "relaxed_in": "r²SCAN", "starting_structure": "a calculated one from the Alexandria database"}, "values": {"has_imaginary_modes": true, "most_imaginary_frequency_cm-1": -78, "most_imaginary_at": "Γ", "highest_frequency_cm-1": 676, "optical_frequencies_at_gamma_cm-1": [-78, 41, 41, 123, 123, 136, 231, 231, 248, 270, 270, 294, 297, 297, 317, 582, 582, 584, 589, 589, 610], "highest_longitudinal_frequency_at_gamma_cm-1": 653, "frequencies_at_zone_boundary_cm-1": {"q = (0, 1/2, 1)": [-31, 39, 45, 98, 100, 115, 126, 150, 152, 210, 229, 248, 258, 259, 277, 293, 336, 342, 545, 573, 579, 598, 644, 655], "q = (0, 0, 3/2) ≡ (0, 1, 1/2)": [-18, -18, 70, 110, 110, 129, 129, 137, 179, 212, 224, 224, 238, 238, 268, 315, 315, 364, 577, 577, 595, 595, 601, 604], "q = (1/2, 0, 1/2)": [10, 12, 50, 90, 91, 92, 133, 140, 183, 232, 237, 244, 268, 277, 294, 297, 316, 336, 550, 562, 582, 599, 628, 676]}, "dispersion_cm-1": {"(ζ, 0, 0)": {"ζ = 0": [-78, 0, 0, 0, 41, 123, 123, 136, 181, 231, 233, 248, 270, 270, 294, 297, 300, 317, 582, 584, 589, 589, 610, 647], "ζ = 3/8*": [-45, 17, 59, 66, 75, 125, 133, 139, 154, 228, 236, 243, 246, 257, 287, 310, 316, 329, 562, 572, 597, 598, 618, 652], "ζ = 3/4*": [-49, 27, 74, 101, 108, 114, 127, 146, 151, 226, 227, 243, 257, 260, 268, 312, 322, 344, 549, 561, 583, 614, 643, 650], "ζ = 9/8*": [-36, -33, 80, 94, 107, 125, 130, 136, 151, 229, 241, 242, 259, 259, 261, 309, 321, 346, 549, 557, 581, 623, 642, 650], "ζ = 3/2": [-31, 39, 45, 98, 100, 115, 126, 150, 152, 210, 229, 248, 258, 259, 277, 293, 336, 342, 545, 573, 579, 598, 644, 655]}, "(ζ, ζ, 0)": {"ζ = 0": [-78, 0, 0, 0, 41, 123, 123, 136, 181, 231, 233, 248, 270, 270, 294, 297, 300, 317, 582, 584, 589, 589, 610, 647], "ζ = 1/6*": [-45, 35, 38, 45, 55, 125, 130, 137, 164, 231, 238, 244, 251, 255, 295, 301, 315, 325, 564, 583, 588, 602, 611, 651], "ζ = 1/4*": [-56, 49, 58, 65, 94, 123, 136, 141, 147, 225, 229, 246, 248, 254, 294, 298, 325, 331, 555, 583, 585, 599, 624, 653], "ζ = 1/3*": [-58, 53, 58, 83, 111, 124, 132, 140, 147, 218, 218, 248, 254, 255, 291, 294, 331, 337, 549, 579, 582, 598, 634, 654], "ζ = 1/2": [-31, 39, 45, 98, 100, 115, 126, 150, 152, 210, 229, 248, 258, 259, 277, 293, 336, 342, 545, 573, 579, 598, 644, 655]}, "(0, 0, ζ)": {"ζ = 0": [-78, 0, 0, 0, 41, 41, 123, 123, 231, 231, 231, 248, 270, 270, 294, 297, 297, 317, 582, 582, 589, 589, 610, 653], "ζ = 3/8*": [-45, 36, 36, 57, 57, 106, 106, 108, 207, 245, 250, 250, 271, 271, 286, 296, 296, 325, 558, 558, 589, 621, 621, 667], "ζ = 3/4*": [31, 31, 61, 61, 93, 115, 115, 142, 159, 248, 248, 253, 265, 269, 269, 309, 309, 334, 550, 550, 579, 640, 640, 667], "ζ = 9/8*": [-43, -43, 101, 102, 102, 132, 132, 140, 149, 230, 230, 236, 252, 252, 262, 315, 315, 354, 557, 557, 582, 624, 624, 639], "ζ = 3/2": [-18, -18, 70, 110, 110, 129, 129, 137, 179, 212, 224, 224, 238, 238, 268, 315, 315, 364, 577, 577, 595, 595, 601, 604]}}, "density_of_states": {"bin_width_cm-1": 40, "percent_of_modes": [3, 7, 12, 9, 3, 8, 15, 8, 7, 0, 0, 0, 0, 4, 10, 7, 4], "percent_imaginary": 3.8}, "mean_frequency_cm-1": null, "zero_point_energy_meV_per_atom": null, "vibrational_entropy_J_per_K_mol_atoms": null, "isochoric_heat_capacity_J_per_K_mol_atoms": null}, "ground_state": {"method": "r²SCAN", "program": "our DFT code", "energy_above_hull_meV_per_atom": 48, "magnetic_order": "none"}, "notes_on_the_results": {"notes": ["There are imaginary modes at 5 of the 8 wavevectors that were calculated. The lowest calculated mode is 78i cm⁻¹ at Γ. It has 100% of its kinetic energy on F, and moves the atoms mostly perpendicular to c. F moves furthest. So the crystal would distort at 0 K, unless zero-point motion prevents it. Heat can make such a structure stable, which harmonic phonons can't show.", "The sums over the modes don't count as values, since they need every mode to be real. With every imaginary mode, which is 3.8% of all, taken as a real one of the same size, the sums over the zone give a mean frequency of 288 cm⁻¹, a zero-point energy of 53.5 meV per atom, and at 298 K an entropy of 27.2 and a heat capacity of 20.5 J/(K·mol of atoms). The lowest gap in the spectrum runs from 364 to 545 cm⁻¹.", "The remaining notes are on the crystal's structure and ground state.", "The crystal lies 48 meV per atom above another structure of this formula, a measured one (COD 1537399) in space group R-3."]}, "run_times": {"this_property": ["Our DFT code, r²SCAN single point (8 atoms, 432 k-points): 14 s on 4 vCPUs (Intel Xeon).", "Our DFT code, r²SCAN single point, 50 runs: from 13 s (8 atoms, 432 k-points) to 2.4 min (48 atoms, 72 k-points) on 16 vCPUs, summing to 42 min.", "Our DFT code, r²SCAN DFPT permittivity and Born charges with their ground state (8 atoms, 160 k-points, further k-points of its own for the field's response): 22 s on 4 vCPUs (Intel Xeon).", "phonopy, phonon spectrum and thermal properties from given force constants (8 atoms): 3 s on 4 vCPUs (Intel Xeon).", "phonopy, phonon density of states from given force constants (8 atoms): 2 s on 4 vCPUs (Intel Xeon).", "phonopy, phonon dispersion from given force constants (8 atoms): 2 s on 4 vCPUs (Intel Xeon).", "Together these used 11 vCPU-hours."]}}